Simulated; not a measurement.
{"formula": "AgAu4Ga", "space_group": "Imma", "property": "Mössbauer parameters", "of": {"nucleus": "197Au"}, "method": {"name": "r²SCAN", "program": "dft", "known_error": "Those of linear gold(I) were 11 to 38% too small, and those of square-planar gold(III) up to 1.9 mm/s off, most of all where the measured one is near zero."}, "notes": ["Spin–orbit coupling is left out, which can move the gradients at and beside Au. In our tests it moved some heavy elements' by next to nothing, and Bi's in Bi₂Se₃ by over half."], "caution": "Some of these results are doubtful; see the notes after them.", "values": {"sites": {"Au1": {"isomer_shift_mm_per_s": null, "quadrupole_splitting_mm_per_s": 0.53, "Vzz_1e21_V_per_m2": 4.73, "asymmetry": 0.63, "Vzz_axis": "at 45° to its shortest bond (to Ga)"}, "Au2": {"isomer_shift_mm_per_s": null, "quadrupole_splitting_mm_per_s": -0.68, "Vzz_1e21_V_per_m2": -6.11, "asymmetry": 0.59, "Vzz_axis": "along a"}}}, "structure": {"cell": {"a": 4.695, "b": 16.694, "c": 5.377}, "sites": [["Ag", "4e", 0, 0.25, 0.4076], ["Au", "8h", 0, 0.0808, 0.4212], ["Au", "8h", 0, 0.1639, 0.9059], ["Ga", "4a", 0, 0, 0]], "relaxed_in": "r²SCAN", "starting_structure": "a calculated one from the Alexandria database"}, "ground_state": {"method": "r²SCAN", "program": "dft", "energy_above_hull_meV_per_atom": 48, "magnetic_order": "none"}, "notes_on_the_results": {"notes": ["The parameters are for atoms at rest. Velocities are for the γ ray of 77.3 keV. The splitting has the sign of eQVzz, for the ground level's tabulated quadrupole moment Q of +547 mb (Stone, IAEA, INDC(NDS)-0833, 2021). A site's number counts its element's sites in the structure's order.", "At Au1 the isomer shift comes out as +0.85 mm/s.", "At Au1, a coarser mesh of k-points changes the quadrupole splitting by 0.03 mm/s.", "At Au2 the isomer shift comes out as +0.41 mm/s.", "By Löwdin's projections in the DFT code, Au1's d orbitals hold 9.69 electrons, and dxy + dx²−y² − (dxz + dyz)/2 − dz² is −0.02, with z along the axis of Vzz; Au2's d orbitals hold 9.76 electrons, and dxy + dx²−y² − (dxz + dyz)/2 − dz² is 0.00, with z along the axis of Vzz. These counts move charge from anions to cations, so they compare only between sites with like neighbours, and to about 0.03 electron. A positive imbalance makes Vzz more positive, but uneven p orbitals, which aren't counted, often outweigh it.", "The isomer shift is against a source in Pt, from the density at the nucleus by a straight line that is fitted to the measured shifts of 12 sites. It misses those by nearly a fifth of their range, so the shift isn't given as a value.", "The remaining notes are on the crystal's structure and ground state.", "The crystal's relaxation began in space group C2/c with 12 atoms in the primitive cell, and ended within 0.03 Å of the higher symmetry of space group Imma."]}, "run_times": {"this_property": ["r²SCAN single point with electric field gradients (12 atoms, 960 k-points): 19 s on 16 vCPUs (Intel Xeon).", "r²SCAN single point with electric field gradients on a coarser k-mesh as a check (12 atoms, 405 k-points): 46 s on 4 vCPUs (Intel Xeon).", "r²SCAN single point (12 atoms, 405 k-points): 18 s on 16 vCPUs (AMD EPYC).", "Together these used 13 vCPU-minutes."]}}